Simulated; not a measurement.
{"fragment": "Al(C2H5)Cl2", "formula": "AlC2H5Cl2", "face": "Al₃Ta(110)", "about": "Part of a network of reactions for the thermal atomic layer deposition of Al3Ta on itself. The slab was cut from the crystal at rev-vdW-DF2's lattice (a = 3.846, c = 8.550 Å), and is 8.1 Å thick, with its lowest 57% of atoms held and Al outermost. In rev-vdW-DF2 it had the lowest surface energy of 23 endings of 9 low-index faces that aren't polar, each in its smallest cell, at chemical potentials midway between those of the film's equilibria with its two neighbouring solids. In rev-vdW-DF2's tests of this slab with Cl, CO and an adatom, a finer k-mesh than the energies' moved an energy of adsorption by up to 0.01 eV (0.7%), a wider cell (where the site was the same) by 0.01 eV (0.6%), and more held layers by 0.04 eV (2.3%), where the percentages are of those energies' mean size.", "method": "Plane-wave PAW DFT. rev-vdW-DF2 made the structures and vibrations, from starts that learned potentials proposed, and r²SCAN+rVV10, optB88-vdW and RPBE are single points on those structures. optB88-vdW is close kin to rev-vdW-DF2, so their agreement shows little, and RPBE has no dispersion, so it binds large fragments too weakly. A star marks what is adsorbed. Each fragment is alone in its cell on a clean face, where a film that grows is crowded and rough. Energies are electronic, with no zero-point energy unless they say so. The slab is Al66Ta18, with its lowest 48 atoms held, in a cell of 1.40 nm² by 27.5 Å, with a dipole correction. Its k-mesh is 2×2 shifted for structures and 3×3 for energies, which are extrapolated from a Gaussian smearing of 0.2 eV. Each energy had a search for lower electronic states. rev-vdW-DF2's also tested for a magnet, and the other methods have spin only where it found one. Free molecules and solids were relaxed in rev-vdW-DF2 too, in cells and meshes of their own, and each method has one cutoff for them and the slab. Atoms count as bonded within 1.22 times the sum of their covalent radii plus 0.1 Å, and hollows of different stacking aren't told apart. Wavenumbers are with the slab held still, so by the reduced mass the stretch of a bond to one of its atoms is too low, by up to about half where that atom is much the lighter.", "search": "The learned potential PET-MAD relaxed 112 starts, which were made by docking it at random sites. It then tried 96 changes to the lowest. Another learned potential relaxed 144 more starts. DFT relaxed 5 of the proposed structures.", "known_errors": ["Against 9 binding energies of H, O and small molecules on Ru, Rh and Ir, derived from measurements, the mean absolute error was 0.33 eV (29% of the mean size) in rev-vdW-DF2, 0.49 (43%) in r²SCAN+rVV10, 0.33 (29%) in optB88-vdW and 0.29 (25%) in RPBE. In rev-vdW-DF2, all of them were too strong. RPBE's error is mostly that of NH₃ and two alkanes, which it binds too weakly or not at all. In rev-vdW-DF2, 7 differences between them of over 0.2 eV (0.61 on average) were 25% off, and 100% had the right sign. So rev-vdW-DF2 missed our pass mark (0.2 eV and 25%, with differences under 50% off and 85% right in sign). Trends between faces are barely tested. No measured case had a halogen, a precursor or a large ligand, or was on Mo or a compound.", "In all 26 whole reactions that were checked against tabulated enthalpies (of metal halides, carbonyls and RuO₄), all four methods put the way from the gaseous precursor to the film too far uphill, by a mean 1.6 to 1.9 eV a molecule (47% to 57% of the mean size). Their spread doesn't show this error, and how it's shared among the steps is unknown.", "A random 75 early fragments were searched again, about three times as hard and from another seed. In rev-vdW-DF2 that found a state over 0.1 eV lower (3% of a mean formation energy) in 6 of them, by at most 0.8 eV. The larger ones among them had had about 50 to 65 starts on PET-MAD, where later ones have 112."], "first_starts_that_became_something_else_on_PET-MAD": {"Al(C2H5)Cl* + Cl*": 2}, "adsorption_energy_eV": {"reaction": "Al(C2H5)Cl2(g) → Al(C2H5)Cl2*", "rev-vdW-DF2": -2.07, "r²SCAN+rVV10": -2.2, "optB88-vdW": -2.07, "RPBE": -1.08, "range": "1.12 eV, 60% of their mean size (0.13 eV without RPBE)", "signs": "agree"}, "formation_energy_eV": {"reaction": "Al(solid) + 2 CH4(g) + 2 HCl(g) → Al(C2H5)Cl2* + 2.5 H2(g)", "rev-vdW-DF2": -2.83, "r²SCAN+rVV10": -2.87, "optB88-vdW": -3.08, "RPBE": -1.57, "range": "1.51 eV, 58% of their mean size (0.25 eV without RPBE)", "signs": "agree"}, "desorption": {"about": "Whole, by detailed balance with an ideal gas, assuming that every collision sticks with no barrier, on 15 sites a nm². It may react sooner. The adsorbate's atoms vibrate harmonically on a rigid slab, with imaginary modes and those under 50 cm⁻¹ raised to that, which understates the entropy of what is loosely bound.", "°C": [200, 300, 400], "rev-vdW-DF2_zero_point_change_on_adsorbing_eV": 0.0, "free_energy_of_adsorption_at_10_Pa_eV": {"rev-vdW-DF2": [-0.7, -0.42, -0.15], "r²SCAN+rVV10": [-0.83, -0.55, -0.28], "optB88-vdW": [-0.7, -0.42, -0.15], "RPBE": [0.3, 0.57, 0.85]}, "log10_rate_constant_per_s": {"rev-vdW-DF2": [-3.6, 0.1, 2.7], "r²SCAN+rVV10": [-5.0, -1.0, 1.7], "optB88-vdW": [-3.5, 0.1, 2.7], "RPBE": [7.0, 8.8, 10.1], "range": [12.0, 9.8, 8.4], "range_without_RPBE": [1.5, 1.1, 1.0]}}, "in_rev-vdW-DF2": {"bonded": "Al to 4 Al and 1 Ta; Cl to 1 Al (×2)", "bonds_to_the_slab_Å": {"Al1–Ta(s)": [2.8], "Al1–Al(s)": [2.99, 3.02, 3.03, 3.07], "Cl9–Al(s)": [2.35], "Cl10–Al(s)": [2.36]}, "own_bonds_Å": {"Al1–C2": 1.99, "C2–C5": 1.53, "Al1–Cl9": 2.4, "Al1–Cl10": 2.39}, "bader_charge_e": -0.92, "bader_charges_e": {"Al1": 1.55, "C2": -0.64, "C5": 0.02, "Cl9": -0.87, "Cl10": -0.87}, "work_function_eV": {"clean": 4.01, "with_it": 4.29}, "d_band_centre_of_the_bonded_atoms_when_clean_eV": 0.47, "largest_move_of_a_slab_atom_Å": 0.12, "wavenumbers_cm-1": "41 55 60 85 109 118 144 167 185 202 235 247 290 306 563 594 902 934 996 1169 1214 1352 1385 1430 1450 2894 2898 2927 2954 2965", "structure_Å": "Al1 0.00 0.00 1.60; C2 1.35 -0.23 3.04; H3 1.70 -1.28 3.02; H4 0.76 -0.14 3.97; C5 2.56 0.72 3.09; H6 2.25 1.77 3.11; H7 3.21 0.57 2.22; H8 3.18 0.55 3.99; Cl9 -1.48 -1.71 2.41; Cl10 -1.26 1.86 2.44; Ta(s) -0.03 0.03 -1.20; Al(s) 1.35 -2.13 -0.06; Al(s) -1.45 2.20 0.11; Al(s) -1.45 -2.14 0.10; Al(s) 1.35 2.19 -0.07"}, "run_times": ["a search for a fragment's poses with the learned potential PET-MAD (94 atoms): 695 s on 16 vCPUs (AMD EPYC).", "relaxations with a learned potential, and not DFT (94 atoms): 18 s on one shared H100.", "rev-vdW-DF2 relaxation of a slab, 6 runs (84 to 94 atoms): 35 to 371 s each on 16 vCPUs (AMD EPYC, Intel Xeon).", "rev-vdW-DF2 single point on a slab, with a search for lower electronic states, 3 runs (84 to 94 atoms): 17 to 277 s each on 16 vCPUs (AMD EPYC).", "r²SCAN+rVV10 single point on a slab, with a search for lower electronic states, 2 runs (84 to 94 atoms): 101 to 265 s each on 16 vCPUs (AMD EPYC, Intel Xeon).", "optB88-vdW single point on a slab, with a search for lower electronic states, 2 runs (84 to 94 atoms): 38 to 264 s each on 16 vCPUs (AMD EPYC, Intel Xeon).", "RPBE single point on a slab, with a search for lower electronic states, 2 runs (84 to 94 atoms): 43 to 70 s each on 16 vCPUs (AMD EPYC, Intel Xeon).", "rev-vdW-DF2 force constants of an adsorbate by finite differences in the DFT code, 2 runs (94 atoms): 1,108 to 1,657 s each on 16 vCPUs (Intel Xeon)."]}